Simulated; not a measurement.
{"material": "amorphous B₅₄N₄₆ at 2.716 g/cm³", "family": "covalent amorphous films", "design": {"base": "B", "second": "N", "second_percent": 46, "third": null, "third_percent": 0, "fourth": null, "fourth_percent": 0, "packing": 77}, "nominal_atomic_percent": {"B": 54.0, "N": 46.0}, "method": "One cell of this glass, which learned potentials quenched from the melt and DFT then relaxed. One cell's values scatter about the glass's. Springs hindered gas molecules from forming while it was hot, and where there is Si they also hinder any O from bonding to C or H. The density is an input. So fast a quench leaves far more dangling bonds than a real film has, and the composition may really crystallise or unmix. VASP then calculated the cells in r²SCAN+rVV10 at one k-point, without spin. A cell counts as relaxed if no force is over 0.15 eV/Å. A learned potential proposes how the ions follow a strain or a field, and directions in which it slides are pinned. That can leave one cell's modulus a fifth too high. The moduli are Voigt's averages, an upper bound. Neighbours are counted within 0.4 Å of the sum of their covalent radii but not across four-membered rings, and their means are over the atoms other than hydrogen. The mean bond length averages each kind of bond's median, and leaves out bonds to hydrogen. The formation energy is from the elements' crystals and molecules, whose runs had their own cutoff and k-meshes, with no correction. The electrons' responses are plain r²SCAN's. ε∞ and the Born charges are from our DFT code, by perturbation theory on a 6×6×6 mesh, and the ions' part of κ from its r²SCAN+rVV10 forces at one k-point, all with the cells as VASP had relaxed them. VASP's spectrum, of independent electrons on a 2×2×2 mesh, serves only to test each cell's gap and ε∞. No index is given.", "check_against_measurements": {"summary": "Against measurements on deposited films, at their measured densities, this method's mean error, and its root-mean-square error in a change, were: Young's modulus 15% high and 31% (9 cases, and 4 with no value); index 31% high and 76% (10 cases, and 7 with no value); dielectric constant κ 4% low and 23% (13 cases, and 1 with no value). Over amorphous materials of all sorts, they were 1% high and 2% for 50 bond lengths, and 1% high and 13% for 53 coordination numbers. The index did no better than predicting no change. No formation energy or thermal conductivity was compared. Those cases had ε∞, the Born charges and the forces from VASP, so κ with our DFT code's hasn't been compared with measurements.", "properties": {"Young's modulus": {"bar": "missed, with an error in a change of 31%, against a bar of 22% and 143% for predicting no change", "least_change_taken_as_resolved": "37%"}, "dielectric constant κ": {"bar": "missed, with an error in a change of 23%, against a bar of 15% and 40% for predicting no change", "least_change_taken_as_resolved": "27%"}, "mean bond length": {"bar": "missed, with an error in a change of 2.7% among films, against a bar of 2% and 22% for predicting no change", "least_change_taken_as_resolved": "4%"}, "mean coordination number": {"bar": "missed, with an error in a change of 13% (15% among films), against a bar of 10% and 69% for predicting no change", "least_change_taken_as_resolved": "17%"}}, "failed": {"refractive index": "an error in a change of 76%, against a bar of 3.5% and 18% for predicting no change"}}, "atoms_in_the_cell": {"B": 54, "N": 46}, "density_g_per_cm3": 2.716, "youngs_modulus_gpa": 398.056, "mean_coordination": 3.48, "mean_bond_length_angstrom": 1.528, "formation_energy_ev_per_atom": -0.861, "pressure_gpa": -3.033, "static_dielectric_constant": 9.228, "bulk_modulus_gpa": 239.315, "shear_modulus_gpa": 162.766, "electronic_dielectric_constant": 5.499, "hse06_gap_between_levels_at_gamma_ev": 2.133, "failures": [], "structure_from_the_learned_potential": {"cubic_cell_side_angstrom": 9.089, "positions_angstrom": {"B": [[4.551, 5.637, 3.552], [7.514, 8.496, 2.617], [5.055, 8.329, 0.768], [3.01, 5.061, 2.903], [1.43, 5.194, 8.011], [8.192, 6.455, 7.298], [6.469, 8.137, 6.142], [5.235, 3.551, 1.202], [5.515, 0.376, 4.174], [1.053, 7.752, 8.182], [4.224, 1.887, 2.677], [1.368, 6.89, 2.603], [4.136, 8.445, 6.726], [8.969, 3.601, 8.844], [2.745, 8.942, 0.729], [3.534, 8.364, 2.957], [8.169, 0.69, 3.267], [0.567, 5.114, 5.415], [3.871, 4.361, 8.049], [4.771, 6.182, 6.489], [0.203, 1.539, 6.1], [8.411, 8.037, 1.071], [7.361, 6.506, 0.418], [1.941, 0.347, 6.423], [7.57, 2.139, 8.783], [0.03, 3.047, 3.607], [2.291, 6.848, 6.07], [5.487, 6.785, 7.846], [1.06, 8.903, 3.983], [3.137, 4.429, 5.475], [8.952, 7.696, 5.775], [3.272, 2.232, 0.286], [5.161, 6.997, 4.28], [6.586, 2.504, 3.021], [6.528, 1.562, 6.023], [6.78, 5.108, 2.516], [5.54, 3.823, 6.102], [4.972, 5.815, 0.978], [8.28, 6.93, 3.047], [7.915, 3.444, 5.532], [2.371, 1.966, 4.656], [7.959, 8.955, 7.999], [1.889, 2.853, 7.233], [3.205, 6.725, 8.833], [1.92, 1.982, 2.224], [6.522, 4.614, 8.483], [0.755, 1.155, 8.881], [7.203, 5.732, 5.049], [8.623, 8.271, 4.014], [0.933, 4.391, 1.994], [5.777, 0.033, 8.527], [8.962, 6.014, 0.613], [6.571, 7.687, 1.536], [3.908, 2.023, 6.633]], "N": [[6.271, 3.742, 2.25], [2.716, 2.899, 5.769], [7.399, 3.564, 8.511], [4.238, 2.518, 1.321], [3.665, 4.609, 4.099], [1.311, 7.963, 6.512], [6.952, 0.877, 8.319], [6.784, 4.319, 5.552], [0.05, 3.86, 4.804], [1.927, 5.484, 5.692], [1.65, 5.467, 2.687], [2.329, 7.874, 8.954], [5.355, 2.412, 6.316], [6.087, 6.811, 5.407], [0.415, 6.357, 8.214], [1.045, 3.03, 2.566], [2.8, 5.413, 8.42], [6.375, 6.127, 1.495], [3.427, 0.571, 6.601], [5.497, 8.254, 7.343], [4.109, 5.572, 2.145], [5.124, 4.475, 0.01], [4.625, 6.938, 0.056], [0.153, 4.598, 0.879], [0.92, 3.881, 7.71], [8.893, 2.149, 0.161], [7.94, 2.093, 6.056], [1.148, 1.399, 7.271], [3.85, 8.725, 1.628], [7.853, 8.035, 6.862], [0.067, 8.794, 8.843], [7.972, 2.105, 3.36], [7.58, 5.724, 3.538], [0.183, 6.992, 1.746], [4.675, 8.299, 3.884], [3.64, 7.171, 6.286], [2.109, 1.268, 0.733], [1.305, 0.968, 5.018], [2.907, 1.716, 3.286], [2.069, 8.058, 3.293], [3.287, 2.851, 8.038], [6.316, 0.305, 5.349], [5.465, 1.618, 3.341], [6.9, 6.057, 8.109], [8.563, 6.1, 5.83], [4.361, 4.702, 6.49]]}}, "structure_relaxed_by_dft": {"cubic_cell_side_angstrom": 9.089, "positions_angstrom": {"B": [[4.544, 5.615, 3.573], [7.532, 8.475, 2.627], [5.066, 8.338, 0.795], [3.02, 5.056, 2.89], [1.434, 5.192, 8.009], [8.201, 6.458, 7.291], [6.471, 8.135, 6.141], [5.257, 3.532, 1.207], [5.484, 0.367, 4.203], [1.064, 7.756, 8.177], [4.237, 1.849, 2.668], [1.384, 6.937, 2.574], [4.134, 8.446, 6.729], [8.938, 3.609, 8.854], [2.749, 8.944, 0.74], [3.531, 8.391, 2.972], [8.242, 0.673, 3.266], [0.566, 5.09, 5.437], [3.869, 4.355, 8.067], [4.736, 6.163, 6.518], [0.197, 1.562, 6.099], [8.382, 7.986, 0.951], [7.32, 6.555, 0.367], [1.945, 0.345, 6.429], [7.558, 2.136, 8.791], [0.059, 3.049, 3.606], [2.288, 6.843, 6.067], [5.469, 6.785, 7.849], [1.038, 8.978, 3.961], [3.128, 4.425, 5.485], [8.963, 7.671, 5.779], [3.288, 2.224, 0.288], [5.145, 6.996, 4.313], [6.62, 2.469, 3.017], [6.525, 1.562, 6.025], [6.863, 5.064, 2.47], [5.53, 3.819, 6.103], [4.991, 5.799, 0.98], [8.264, 6.898, 3.063], [7.903, 3.429, 5.523], [2.374, 1.979, 4.659], [7.958, 8.982, 7.966], [1.878, 2.846, 7.252], [3.216, 6.724, 8.835], [1.944, 2.005, 2.226], [6.506, 4.608, 8.469], [0.742, 1.172, 8.894], [7.197, 5.715, 5.052], [8.555, 8.292, 4.027], [0.914, 4.443, 1.974], [5.759, 0.057, 8.53], [8.979, 6.068, 0.595], [6.568, 7.691, 1.533], [3.908, 2.024, 6.637]], "N": [[6.303, 3.711, 2.252], [2.718, 2.896, 5.776], [7.376, 3.558, 8.487], [4.259, 2.493, 1.316], [3.656, 4.602, 4.106], [1.306, 7.963, 6.493], [6.941, 0.873, 8.337], [6.772, 4.31, 5.544], [0.057, 3.838, 4.817], [1.925, 5.472, 5.709], [1.68, 5.526, 2.63], [2.335, 7.881, 8.957], [5.349, 2.413, 6.318], [6.106, 6.812, 5.393], [0.429, 6.36, 8.214], [1.086, 3.082, 2.551], [2.798, 5.406, 8.441], [6.417, 6.095, 1.472], [3.425, 0.57, 6.591], [5.498, 8.253, 7.356], [4.161, 5.528, 2.165], [5.129, 4.466, 0.018], [4.637, 6.931, 0.071], [0.065, 4.648, 0.892], [0.906, 3.885, 7.719], [8.877, 2.158, 0.19], [7.932, 2.091, 6.061], [1.133, 1.393, 7.278], [3.852, 8.734, 1.636], [7.868, 8.042, 6.851], [0.052, 8.786, 8.848], [8.017, 2.091, 3.344], [7.597, 5.699, 3.536], [0.145, 7.016, 1.772], [4.641, 8.291, 3.911], [3.634, 7.167, 6.286], [2.113, 1.279, 0.746], [1.278, 1.004, 5.0], [2.92, 1.716, 3.303], [2.028, 8.121, 3.269], [3.288, 2.842, 8.05], [6.297, 0.307, 5.358], [5.49, 1.578, 3.326], [6.9, 6.061, 8.094], [8.569, 6.089, 5.835], [4.356, 4.692, 6.505]]}}, "run_times": ["melt and quenches on learned NEPs in LAMMPS, and an anneal on PET-MAD-S 1.6, 6 runs (100 atoms): 4,124 to 7,313 s each on 4 vCPUs (AMD EPYC).", "r²SCAN response to a field in our DFT code, 4 runs (100 atoms): 44 to 48 s each on one H100.", "r²SCAN+rVV10 force constants in our DFT code, with no result, 2 runs: 197 to 482 s each on 8 vCPUs (AMD EPYC, Intel Xeon).", "r²SCAN+rVV10 force constants in our DFT code, along moves proposed by the learned potential PET-MAD-S 1.6, 2 runs (100 atoms): 291 to 300 s each on 8 vCPUs (AMD EPYC, Intel Xeon)."]}